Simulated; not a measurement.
{"formula": "Sr3CaAu", "space_group": "Cm", "property": "Bader charges", "method": {"name": "r²SCAN, with Bader's analysis of the density", "program": "our DFT code", "known_error": "In our tests on over 100 crystals, our DFT code's and VASP's mean charges of an element differed by 0.01 e in the median, and by about 0.3 e at most, in perchlorates, where our DFT code's match a calculation with all the electrons."}, "notes": ["Sites are numbered by element in the order of the structure's list, and are given only where an element's atoms differ by 0.05 e or more.", "A Bader charge is not an oxidation state: in a salt it's usually smaller, and in an alloy it also counts how the atoms share the space.", "Our own script averages the atoms' charges, and gives any maximum of the density on a bond between two like atoms of a non-metal or metalloid to those atoms.", "Electrons between the atoms, as in an electride, count as an atom's unless the density has a maximum there.", "The values leave out spin–orbit coupling.", "The remaining notes are on the crystal's structure and ground state.", "r²SCAN can give a metal moments that are too large, or that the real one lacks, and can choose the wrong order."], "caution": "The crystal's structure or ground state is in some doubt; see the notes after the results.", "values": {"mean_charges_e": {"Sr": 0.65, "Ca": 0.51, "Au": -2.46}, "charges_of_unlike_sites_e": {"Sr1": 0.42, "Sr2": 0.92, "Sr3": 0.94, "Sr4": 0.76, "Sr5": -0.09, "Sr6": 0.97, "Ca1": 0.21, "Ca2": 0.8, "Au1": -2.51, "Au2": -2.41}, "mean_basin_volumes_Å3": {"Sr": 39.6, "Ca": 37.4, "Au": 57.2}}, "structure": {"cell": {"a": 13.967, "b": 4.213, "c": 16.278, "beta": 116.95}, "sites": [["Sr", "2a", 0, 0, 0], ["Sr", "2a", 0.0067, 0, 0.6164], ["Sr", "2a", 0.2124, 0, 0.4717], ["Sr", "2a", 0.3265, 0, 0.7416], ["Sr", "2a", 0.6687, 0, 0.8786], ["Sr", "2a", 0.6677, 0, 0.2428], ["Ca", "2a", 0.3505, 0, 0.1313], ["Ca", "2a", 0.46, 0, 0.3849], ["Au", "2a", 0.0026, 0, 0.2671], ["Au", "2a", 0.659, 0, 0.5887]], "relaxed_in": "r²SCAN", "starting_structure": "a calculated one from the Alexandria database"}, "ground_state": {"method": "r²SCAN", "program": "our DFT code", "energy_above_hull_meV_per_atom": 16, "magnetic_order": "ferromagnetic", "kind_of_order_is_decided_in_this_method": false}, "repeats": [{"of": "Bader's analysis", "report": ["The program critic2 divided VASP's r²SCAN density of our DFT code's structure among the atoms by Bader's method.", "Bader charges, in e, as each element's mean: Sr +0.64, Ca +0.51 and Au −2.43.", "Where an element's atoms differ, their charges by site are: Sr1 +0.40, Sr2 +0.90, Sr3 +0.92, Sr4 +0.74, Sr5 −0.07, Sr6 +0.95, Ca1 +0.22, Ca2 +0.80, Au1 −2.48 and Au2 −2.38."]}], "notes_on_the_results": {"notes": ["The remaining notes are on the crystal's structure and ground state.", "The crystal's relaxation moved far from the starting structure.", "The magnetic order is undecided, since no order with opposed spins was tried."]}, "run_times": {"this_property": ["Our DFT code, r²SCAN single point with Bader charges, 2 runs (10 atoms, 216 k-points, spin-polarised): 7.1 to 15 min each on 16 vCPUs (AMD EPYC)."]}}